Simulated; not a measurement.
{"formula": "La2GaAlO6", "space_group": "C2/m", "property": "Seebeck coefficient against doping and temperature", "of": {"carriers": "electrons"}, "method": {"name": "Boltzmann equation at a constant relaxation time, on HSE06's bands with spin–orbit coupling, as our own script fitted them to its levels and r²SCAN's", "program": "The DFT code and BoltzTraP2 26.3.1", "known_error": "In our only tests with gaps over 1 eV in r²SCAN, on three oxides and TiCoSb, whose gaps reach 2.2 eV, it fell short of all 14 measured coefficients, typically by a third."}, "notes": ["BoltzTraP2 interpolated the bands from 483 k-points that symmetry leaves distinct, and misses further points near the edges by about 3 meV.", "Each mass is that of one parabolic band with as many electrons and the same conductivity or Seebeck coefficient.", "The values without an axis are for grains of all orientations side by side. In so low a symmetry the axes are the conductivity's principal ones, which are found anew at each doping and temperature.", "While one sign of carrier conducts, the coefficient depends on how the relaxation time changes with energy, and not on its length. The second set of values has scattering in proportion to the density of states, which in doped crystals missed measurements by more, nearly always falling short, and sometimes had the wrong sign.", "Doping only moves the Fermi level in the static crystal's bands, which is crude at 10²¹ per cm³. Phonon drag and polarons are left out, and whether the crystal can be so doped or so heated isn't calculated.", "The remaining notes are on the crystal's structure and ground state.", "The gap in r²SCAN is typically 20 to 30% too narrow, by our tests."], "caution": "Some of these results are doubtful; see the notes after them.", "values": {"net_doping_per_cm3": [1e+18, 1e+19, 1e+20, 1e+21], "seebeck_coefficient_microvolt_per_K": {"300 K": [-424, -231, -74, null], "600 K": [-509, -313, -135, null], "900 K": [-564, -366, -181, null]}, "seebeck_coefficient_with_scattering_by_density_of_states_microvolt_per_K": {"300 K": [-380, -192, -43, null], "600 K": [-462, -266, -92, null], "900 K": [-510, -313, -130, null]}, "seebeck_coefficient_by_axis_microvolt_per_K": {"best conducting": {"300 K": [-424, -230, -72, null], "600 K": [-506, -310, -129, null], "900 K": [-558, -361, -175, null]}, "second": {"300 K": [-426, -232, -76, null], "600 K": [-512, -316, -138, null], "900 K": [-566, -369, -183, null]}, "third": {"300 K": [-423, -230, -74, null], "600 K": [-511, -315, -140, null], "900 K": [-568, -371, -187, null]}}, "conductivity_over_relaxation_time_1e18_per_ohm_m_s": {"300 K": [0.049, 0.49, 4.7, null], "600 K": [0.048, 0.47, 4.5, null], "900 K": [0.045, 0.45, 4.3, null]}, "conductivity_over_relaxation_time_by_axis_1e18_per_ohm_m_s": {"best conducting": {"300 K": [0.058, 0.58, 5.5, null], "600 K": [0.055, 0.55, 5.2, null], "900 K": [0.052, 0.51, 4.8, null]}, "second": {"300 K": [0.047, 0.48, 4.6, null], "600 K": [0.047, 0.47, 4.5, null], "900 K": [0.045, 0.45, 4.4, null]}, "third": {"300 K": [0.042, 0.42, 3.9, null], "600 K": [0.041, 0.41, 3.9, null], "900 K": [0.039, 0.39, 3.8, null]}}, "fermi_level_above_the_conduction_band_bottom_eV": {"300 K": [-0.06, 0.0, 0.13, null], "600 K": [-0.18, -0.06, 0.11, null], "900 K": [-0.32, -0.13, 0.08, null]}, "conductivity_mass_in_electron_masses": {"300 K": [0.58, 0.57, 0.6, null], "600 K": [0.59, 0.59, 0.62, null], "900 K": [0.62, 0.62, 0.65, null]}, "seebeck_mass_in_electron_masses": {"300 K": [0.58, 0.58, 0.55, null], "600 K": [0.57, 0.56, 0.57, null], "900 K": [0.57, 0.57, 0.58, null]}, "highest_power_factor_over_relaxation_time_1e10_W_per_m_K2_s": {"300 K": 3.1, "600 K": 8.3, "900 K": 18}, "doping_at_that_power_factor_per_cm3": {"300 K": 3e+19, "600 K": 1e+20, "900 K": 9e+20}, "seebeck_coefficient_at_that_power_factor_microvolt_per_K": {"300 K": -147, "600 K": -135, "900 K": -75}, "with_a_coefficient_of_at_least_100_microvolt_per_K": {"highest_power_factor_over_relaxation_time_1e10_W_per_m_K2_s": {"900 K": 15}, "doping_at_that_power_factor_per_cm3": {"900 K": 2e+20}, "seebeck_coefficient_at_that_power_factor_microvolt_per_K": {"900 K": -132}}, "gap_of_these_bands_eV": 5.32}, "structure": {"cell": {"a": 9.402, "b": 5.424, "c": 5.46, "beta": 125.44}, "sites": [["La", "4i", 0.2499, 0, 0.747], ["Ga", "2a", 0, 0, 0], ["Al", "2d", 0, 0.5, 0.5], ["O", "4i", 0.2546, 0, 0.1967], ["O", "8j", 0.0304, 0.2542, 0.2853]], "relaxed_in": "r²SCAN", "starting_structure": "a calculated one from the Alexandria database"}, "ground_state": {"method": "r²SCAN", "program": "dft", "energy_above_hull_meV_per_atom": 4, "magnetic_order": "none"}, "notes_on_the_results": {"notes": ["The bands are r²SCAN's, corrected by a fit to HSE06's own levels at 59 k-points. Near the edges the fit misses a point that is left out of it by about 6 meV, on average.", "The bands have a gap of 5.32 eV, against a gap of 4.39 eV in r²SCAN with spin–orbit coupling. HSE06 places f bands only roughly, so these results would be unreliable if the narrow f bands of La lay near a band edge, which this calculation doesn't tell.", "Within 0.3 eV of their bottom, the conduction bands have minima at Γ (one valley).", "A null Seebeck coefficient at one doping is where the Fermi level would lie over 0.5 eV beyond the gap, which wasn't calculated.", "The highest power factor is sought among the dopings of 10¹⁷ to 10²¹ per cm³ that give the coefficient the carriers' own sign, and leave the Fermi level within 0.5 eV of the gap. At 900 K it is still rising at one of those limits. At 900 K its coefficient is under 100 μV/K in size, so the carriers' own conduction of heat would leave a poor thermoelectric.", "The remaining notes are on the crystal's structure and ground state.", "The crystal's relaxation began in space group P2_1/c with 20 atoms in the primitive cell, and ended within 0.03 Å of the higher symmetry of space group C2/m."]}, "run_times": {"this_property": ["r²SCAN+SOC single point with band energies, 7 runs (10 atoms, 72 k-points): from 7 s (bands at 6 k-points) to 28 s (bands at 152 k-points) on 16 vCPUs (Intel Xeon), summing to 1.9 min.", "Gaussian-process model of a hybrid's correction to the bands, 3 runs: 2 to 4 s each on 4 vCPUs (AMD EPYC), summing to 8 s.", "HSE06+SOC single point with band energies, 2 runs (10 atoms, 48 k-points, light settings): 1.7 min (bands at 23 k-points) and 2.4 min (bands at 19 k-points) on 16 vCPUs (Intel Xeon).", "BoltzTraP2, band interpolation and Boltzmann transport (10 atoms, 10 bands, 483 irreducible k-points): 12 s on 4 vCPUs (AMD EPYC).", "BoltzTraP2, band interpolation and search for valleys (10 atoms, 10 bands, 483 irreducible k-points): 6 s on 4 vCPUs (AMD EPYC).", "Together these used 97 vCPU-minutes."]}}